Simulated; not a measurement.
{"formula": "LaScSb", "space_group": "I4/mmm", "property": "magnetic ground state among collinear orders", "method": {"name": "r²SCAN+rVV10", "program": "dft", "known_error": "On metals with no moment on V to Ni or in an f shell in our tests, it told rightly whether a magnet has a net moment or is an antiferromagnet in 4 of 7, gave moments to 7 of 18 that have no magnetic order, and made weak magnets' moments several times too large."}, "notes": ["The moments are spins alone, and a site's is that within a sphere whose radius is about 0.4 of its atom's shortest bond.", "The values with spin–orbit coupling rest on a further run, with no atom moved and the spins started along c. All the others leave it out.", "The polarisation is averaged over about 0.1 eV.", "r²SCAN+rVV10 can give a metal moments that are too large, or that the real one lacks, and can choose the wrong order."], "caution": "Some of these results are doubtful; see the notes after them.", "structure": {"cell": {"a": 4.484, "c": 17.096}, "sites": [["La", "4e", 0, 0, 0.1768], ["Sc", "4c", 0, 0.5, 0], ["Sb", "4e", 0, 0, 0.3778]], "relaxed_in": "r²SCAN+rVV10", "starting_structure": "a calculated one from the Materials Project"}, "values": {"magnetic_order": "ferromagnetic", "kind_of_order_is_decided_in_this_method": true, "net_moment_μB_per_formula_unit": 1.79, "magnetisation_T": 0.24, "site_moments_μB": {"La": 0.33, "Sc": 0.66, "Sb": -0.05}, "spin_polarisation_at_fermi_level_percent": 25, "with_spin_orbit": {"sizes_of_spin_moments_μB": {"La": 0.33, "Sc": 0.66}, "net_spin_moment_μB_per_formula_unit": 1.79}, "without_it_on_the_same_k_points": {"sizes_of_spin_moments_μB": {"La": 0.33, "Sc": 0.65}, "net_spin_moment_μB_per_formula_unit": 1.79}, "list_of_orders": [{"order": "parallel spins", "energy_meV_per_magnetic_atom": 0}, {"order": "another order (0.1 μB on La)", "energy_meV_per_magnetic_atom": 15.6}, {"order": "parallel spins (no moment on La and 0.5 μB on Sc)", "energy_meV_per_magnetic_atom": 18.8}]}, "ground_state": {"method": "r²SCAN+rVV10", "program": "dft", "energy_above_hull_meV_per_atom": 0}, "notes_on_the_results": {"notes": ["Spin–orbit coupling's changes are from two runs, with it and without it. The run with it is a repeat by direct minimisation, since a first one ended in another state. The run without it has the ground state's energy to within 3 meV per atom, and no repeat with it ended clearly lower, though a few starts can't rule out a lower state.", "By their coarse meshes of k-points, the list's energies can be several meV off.", "Learned potentials relaxed some other structures of this formula and put them higher, and DFT didn't calculate them, so one may still be lower.", "This is the lowest state found from 13 collinear starts. The list's distances and energies, per La or Sc atom, are from rougher runs with fewer k-points, on the structure relaxed from parallel spins. With the two compared states relaxed and with the full k-points, the best other state lies 5.3 meV per La or Sc atom higher. The list leaves out further states, from +22 up."]}}